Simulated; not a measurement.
{"formula": "Bi2SnS4", "space_group": "R-3m", "property": "Bader charges", "method": {"name": "r²SCAN+rVV10, with Bader's analysis of the density", "program": "our DFT code", "known_error": "In our tests on over 100 crystals, our DFT code's and VASP's mean charges of an element differed by 0.01 e in the median, and by about 0.3 e at most, in perchlorates, where our DFT code's match a calculation with all the electrons."}, "notes": ["Sites are numbered by element in the order of the structure's list, and are given only where an element's atoms differ by 0.05 e or more.", "A Bader charge is not an oxidation state: in a salt it's usually smaller, and in an alloy it also counts how the atoms share the space.", "Our own script averages the atoms' charges, and gives any maximum of the density on a bond between two like atoms of a non-metal or metalloid to those atoms.", "The values leave out spin–orbit coupling.", "The remaining notes are on the crystal's structure and ground state.", "The ground state's two gaps alone don't show whether spin–orbit coupling has inverted the bands.", "Without spin–orbit coupling, the gap in r²SCAN+rVV10 of a compound of Pb, Bi or Po can be far wider than the real one, as it is in PbTe and Bi₂Te₃.", "With spin–orbit coupling a gap in r²SCAN+rVV10 is usually too narrow, unless the bands are inverted, so it needn't be nearer the real one than the gap without."], "caution": "The crystal's structure or ground state is in some doubt; see the notes after the results.", "structure": {"cell": {"a": 4.036, "c": 38.141}, "sites": [["Bi", "6c", 0, 0, 0.4269], ["Sn", "3a", 0, 0, 0], ["S", "6c", 0, 0, 0.1305], ["S", "6c", 0, 0, 0.2891]], "relaxed_in": "r²SCAN+rVV10", "starting_structure": "a calculated one, made by putting other elements into a structure from the Materials Project or the Crystallography Open Database and relaxing it with the learned potential PET-OMat"}, "values": {"mean_charges_e": {"Bi": 1.3, "Sn": 1.09, "S": -0.92}, "charges_of_unlike_sites_e": {"S1": -0.8, "S2": -1.04}, "mean_basin_volumes_Å3": {"Bi": 22.6, "Sn": 21.6, "S": 28.1}}, "ground_state": {"method": "r²SCAN+rVV10", "program": "our DFT code", "energy_above_hull_meV_per_atom": 48, "magnetic_order": "none"}, "notes_on_the_results": {"notes": ["The remaining notes are on the crystal's structure and ground state.", "Another structure of this formula, one built by analogy with a form of PbBi₂S₄, in space group Pnma, lies 27 meV per atom below the crystal."]}, "run_times": {"this_property": ["Our DFT code, r²SCAN+rVV10 single point with Bader charges (7 atoms, 256 k-points): 13 s on 4 vCPUs (AMD EPYC)."]}}